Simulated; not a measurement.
{"formula": "WC", "space_group": "P-6m2", "property": "relaxed structure and ground state", "method": {"name": "r²SCAN+D3", "program": "dft", "in_general": "The crystal is relaxed with density functional theory in a plane-wave PAW code, using r²SCAN+D3, with spin. That is r²SCAN, a meta-GGA functional, with the D3(BJ) correction for dispersion forces. DFT starts from a learned potential's guess (PET-MAD or PET-OMat) where that lies near the starting structure, and from the starting structure too where the guess goes far. A few collinear magnetic orders are tried wherever a moment survives, and the relaxation keeps the starting symmetry unless such an order lowers it. All this is at 0 K, for perfectly ordered crystals, without zero-point energy, spin–orbit coupling or a Hubbard U. D3 adds an attraction between pairs of atoms, whose strength goes by their elements and their numbers of neighbours. It is used with Becke–Johnson damping and without its three-body term. D4 has one, but its pair terms differ too, since they depend on charges and have other fitted numbers. In the binding between layers, chains or molecules, that difference outweighed the triples in about half of 38 crystals that we compared. For some elements the pairs' strength can change abruptly with the number of neighbours, which put steps of up to 75 meV per atom in the energies of their measured crystals as we scaled the cells. Such steps turned up with Cr, Mn, Fe, Co, Ni, Ge, Mo, Tc, Ru, Pd, In, Sn, W, Re, Tl and Pb, though seldom with some of them."}, "notes": ["The dispersion term of r²SCAN+D3 can change abruptly with an atom's number of neighbours. As we scaled measured crystals' cells, this put steps of up to 8 meV per atom in the energies of some with W. We didn't check this crystal or its elements' references for such a step. One could make its cell and energy wrong."], "structure": {"cell": {"a": 2.904, "c": 2.829}, "sites": [["W", "1a", 0, 0, 0], ["C", "1d", "1/3", "2/3", 0.5]], "relaxed_in": "r²SCAN+D3", "starting_structure": "a measured one from the Crystallography Open Database", "before_relaxation": {"space_group": "P-6m2", "cell": {"a": 2.906, "c": 2.838}, "sites": [["W", "1a", 0, 0, 0], ["C", "1d", "1/3", "2/3", 0.5]]}}, "values": {"volume_Å3_per_atom": 10.33, "density_g_per_cm3": 15.74, "formation_energy_eV_per_atom": -0.194, "band_gap_eV": 0.0, "magnetic_order": "none"}, "measured": ["Measured at 300 K: a = 2.906 Å and c = 2.838 Å (Litasov et al., Journal of Applied Physics, 2010; COD 1501516). The relaxed volume is 0.5% smaller."], "notes_on_the_results": {"notes": ["Relaxed WC: space group P-6m2, 2 atoms in the primitive cell, 10.33 Å³ per atom, 15.74 g/cm³", "Neighbours: W has 6 C at 2.19 Å and 8 W (2 at 2.83 and 6 at 2.90 Å) [WC₆ trigonal prism]. C has 6 W at 2.19 Å.", "Formation energy: −0.194 eV per atom, from bcc W (space group Im-3m) and graphite (space group P6_3/mmc).", "Magnetism: no moments. No lower state came from starting with parallel spins.", "Band gap (r²SCAN+D3): none, so it is a metal. Its electrons could fill whole bands, but these overlap the next by at least 1.35 eV. The density of states at the Fermi level, averaged over about 0.1 eV, is 0.14 per eV per atom."]}, "run_times": {"this_calculation": ["r²SCAN+D3 single point, 4 runs (2 atoms): from 4 s (8×8×8 k-mesh, spin-polarised) to 12 s (15×15×15 k-mesh, spin-polarised, light settings) on 4 vCPUs (Intel Xeon), summing to 31 s.", "r²SCAN+D3 relaxation, 2 runs (2 atoms): 31 s (23×23×23 k-mesh, 4 steps) and 75 s (5,202 k-points, 8 steps) on 4 vCPUs (Intel Xeon).", "r²SCAN+D3 single point with band energies (2 atoms, 14×14×14 k-mesh, bands at 696 k-points): 13 s on 4 vCPUs (Intel Xeon).", "s-dftd3, D3 dispersion energies at several volumes (2 atoms): 1 s on 4 vCPUs (AMD EPYC).", "Together these used 10 vCPU-minutes."]}}